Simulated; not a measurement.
{"formula": "SrSeO3", "space_group": "Pnma", "property": "Seebeck coefficient against doping and temperature", "of": {"carriers": "holes"}, "method": {"name": "Boltzmann equation at a constant relaxation time, on r²SCAN's bands with spin–orbit coupling", "program": "The DFT code and BoltzTraP2 26.3.1", "known_error": "In our only tests with gaps over 1 eV in r²SCAN, on three oxides and TiCoSb, whose gaps reach 2.2 eV, it fell short of all 14 measured coefficients, typically by a third. Our checks add no k-points between the lines that a note describes, so a value can occasionally be off by several times what they show, above all where many bands cross near an edge, as in a supercell."}, "notes": ["Each mass is that of one parabolic band with as many holes and the same conductivity or Seebeck coefficient.", "While one sign of carrier conducts, the coefficient depends on how the relaxation time changes with energy, and not on its length. The second set of values has scattering in proportion to the density of states, which in doped crystals missed measurements by more, nearly always falling short, and sometimes had the wrong sign.", "Doping only moves the Fermi level in the static crystal's bands, which is crude at 10²¹ per cm³. Phonon drag and polarons are left out, and whether the crystal can be so doped or so heated isn't calculated.", "The remaining notes are on the crystal's structure and ground state.", "The gap in r²SCAN is typically 20 to 30% too narrow, by our tests."], "caution": "Some of these results are doubtful; see the notes after them.", "structure": {"cell": {"a": 12.519, "b": 5.475, "c": 4.467}, "sites": [["Sr", "4c", 0.1498, 0.25, 0.0279], ["Se", "4c", 0.421, 0.25, 0.9983], ["O", "4c", 0.4452, 0.25, 0.6241], ["O", "8d", 0.1647, 0.5103, 0.5331]], "relaxed_in": "r²SCAN", "starting_structure": "a calculated one from the Materials Project"}, "values": {"net_doping_per_cm3": [1e+18, 1e+19, 1e+20, 1e+21], "seebeck_coefficient_microvolt_per_K": {"300 K": [730, 532, 334, 140], "600 K": [790, 592, 393, 196], "900 K": [820, 621, 423, 224]}, "seebeck_coefficient_with_scattering_by_density_of_states_microvolt_per_K": {"300 K": [711, 512, 315, 124], "600 K": [772, 574, 375, 179], "900 K": [804, 606, 408, 210]}, "seebeck_coefficient_by_axis_microvolt_per_K": {"a": {"300 K": [690, 492, 297, 134], "600 K": [821, 623, 426, 246], "900 K": [910, 712, 514, null]}, "b": {"300 K": [728, 530, 331, 132], "600 K": [774, 575, 376, 176], "900 K": [798, 600, 401, 200]}, "c": {"300 K": [731, 533, 335, 143], "600 K": [795, 596, 398, 201], "900 K": [824, 626, 428, 229]}}, "conductivity_over_relaxation_time_1e18_per_ohm_m_s": {"300 K": [0.0099, 0.099, 0.99, 9.6], "600 K": [0.0089, 0.089, 0.88, 8.5], "900 K": [0.0078, 0.078, 0.77, 7.4]}, "conductivity_over_relaxation_time_by_axis_1e18_per_ohm_m_s": {"a": {"300 K": [0.00027, 0.0027, 0.026, 0.2], "600 K": [0.00023, 0.0023, 0.023, 0.22], "900 K": [0.00027, 0.0027, 0.027, null]}, "b": {"300 K": [0.0074, 0.074, 0.74, 7.2], "600 K": [0.0062, 0.062, 0.61, 5.7], "900 K": [0.0049, 0.049, 0.49, 4.5]}, "c": {"300 K": [0.022, 0.22, 2.2, 21], "600 K": [0.02, 0.2, 2.0, 20], "900 K": [0.018, 0.18, 1.8, 17]}}, "fermi_level_below_the_valence_band_top_eV": {"300 K": [-0.16, -0.1, -0.04, 0.04], "600 K": [-0.37, -0.25, -0.13, 0.0], "900 K": [-0.59, -0.42, -0.24, -0.04]}, "conductivity_mass_in_electron_masses": {"300 K": [2.8, 2.8, 2.8, 2.9], "600 K": [3.2, 3.2, 3.2, 3.3], "900 K": [3.6, 3.6, 3.6, 3.8]}, "seebeck_mass_in_electron_masses": {"300 K": [6.3, 6.3, 6.2, 5.5], "600 K": [5.0, 5.0, 4.9, 4.6], "900 K": [4.2, 4.2, 4.2, 3.9]}, "highest_power_factor_over_relaxation_time_1e10_W_per_m_K2_s": {"300 K": 19, "600 K": 32, "900 K": 37}, "doping_at_that_power_factor_per_cm3": {"300 K": 7e+20, "600 K": 1e+21, "900 K": 1e+21}, "seebeck_coefficient_at_that_power_factor_microvolt_per_K": {"300 K": 168, "600 K": 196, "900 K": 224}, "gap_of_these_bands_eV": 4.4}, "ground_state": {"method": "r²SCAN", "program": "dft", "energy_above_hull_meV_per_atom": 0, "magnetic_order": "none"}, "notes_on_the_results": {"notes": ["The bands have a gap of 4.40 eV, against a gap of 4.40 eV without spin–orbit coupling.", "The sums count the calculated bands' states within 1.2 eV of the band edges, with BoltzTraP2's limit on the Fermi function's argument (fd._FD_XMAX) set to 60. For the second set, our script finds the mean squared velocity at each energy in bins of 0.005 meV, on up to eight randomly shifted k-meshes.", "BoltzTraP2 interpolated the bands from 603 k-points that symmetry leaves distinct, and misses further points near the edges by about 1 meV. The crystal's lattice planes lie up to 12.5 Å apart, so each k-point near a band edge was put on a line of 16 across the zone, at right angles to those planes. As a check, the sums were repeated with lines of half as many, and with a Fourier series that is smoother from one line to the next, each time with other random shifts. That changes the given tables of Seebeck coefficients and conductivities by 5% or less, with a coefficient's size taken as at least 86 μV/K and at most 500. Any that it changes by over 5%, or doesn't give, is null, as is an axis's coefficient wherever its conductivity is. So is any mass or power factor that rests on one, or itself changes by over 10%, or whose best doping isn't settled.", "The values without an axis are for grains of all orientations side by side. It can conduct under 5% as well along a as it does at best, so the coefficient there is of little use.", "The highest power factor is sought among the dopings of 10¹⁷ to 10²¹ per cm³ that give the coefficient the carriers' own sign, and leave the Fermi level within 0.5 eV of the gap. At 600 and 900 K it is still rising at one of those limits."]}, "run_times": {"this_property": ["r²SCAN+SOC single point with band energies, 3 runs (20 atoms, 40 k-points): from 21 s (bands at 33 k-points) to 65 s (bands at 108 k-points) on 16 vCPUs (AMD EPYC), summing to 1.9 min.", "r²SCAN+SOC single point with band energies, 3 runs (20 atoms, 40 k-points, bands at 159 k-points): 69 s to 6.7 min each on 16 vCPUs (Intel Xeon), summing to 12 min.", "BoltzTraP2, band interpolation and Boltzmann transport, 3 runs (20 atoms, 20 bands): from 52 s (328 irreducible k-points) to 67 s (603 irreducible k-points) on 4 vCPUs (AMD EPYC), summing to 3.0 min.", "Together these used 3.9 vCPU-hours."]}}